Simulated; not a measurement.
{"formula": "Ca3Cu2Al9", "space_group": "Immm", "property": "relaxed structure and formation energy", "method": {"name": "r²SCAN", "program": "dft", "known_error": "On alloys and other crystals with few anions or none in our tests, it missed measured formation enthalpies by 0.05 eV per atom and volumes by 1.5% on average. Its competing phases and elements may have used any of our builds. Put on one zero, their energies agreed within 0.13 meV per atom in nine of ten, but about one magnetic run in fifty ended in another state."}, "notes": ["A learned potential took the relaxation's first steps, and DFT finished it. No distortion of lower symmetry was looked for, except any that an order of spins or orbitals brings, so the crystal may be unstable against one.", "The hull is built from a list of measured and predicted phases of these elements, in the same method. Most of those were relaxed by a learned potential and then loosely by DFT, which in a few left the potential's cell as it was.", "In our tests the cohesive energies of 22 transition metals missed by 0.4 eV per atom on average, and a compound carries its elements' errors in proportion.", "The states at the Fermi level are averaged over about 0.1 eV.", "A label such as Ca1 counts that element's sites, in the structure's order.", "The formation energy is relative to fcc Ca, fcc Cu and fcc Al.", "Our list of phases has no other structure of this formula, so none was compared."], "structure": {"cell": {"a": 4.301, "b": 10.08, "c": 12.365}, "sites": [["Ca", "2a", 0, 0, 0], ["Ca", "4i", 0, 0, 0.3094], ["Cu", "4h", 0, 0.2119, 0.5], ["Al", "2d", 0.5, 0, 0.5], ["Al", "8l", 0, 0.2819, 0.1242], ["Al", "8l", 0, 0.3644, 0.3391]], "relaxed_in": "r²SCAN", "before_relaxation": {"source": "a calculated one from the Alexandria database", "space_group": "Immm", "cell": {"a": 4.374, "b": 9.98, "c": 12.392}, "sites": [["Ca", "2a", 0, 0, 0], ["Ca", "4i", 0, 0, 0.3028], ["Cu", "4h", 0, 0.1957, 0.5], ["Al", "2d", 0.5, 0, 0.5], ["Al", "8l", 0, 0.2824, 0.1303], ["Al", "8l", 0, 0.3643, 0.345]]}}, "values": {"formation_energy_eV_per_atom": -0.275, "energy_above_hull_meV_per_atom": 65, "cohesive_energy_eV_per_atom": 3.59, "band_gap_eV": 0.0, "states_at_fermi_level_per_eV_per_atom": 0.32, "unenhanced_sommerfeld_coefficient_mJ_per_K2_per_mol_of_atoms": 0.74, "density_g_per_cm3": 3.04, "volume_Å3_per_atom": 19.14, "magnetic_order": "none", "dimensions_of_bonding": 3, "is_polar": false, "nearest_neighbours_Å": {"Cu–Al": 2.51, "Al–Al": 2.65, "Ca–Al": 3.14}, "neighbours": {"Ca1": "12 Al at 3.23 Å, 4 Cu at 3.61 Å and 2 Ca at 3.83 Å", "Ca2": "14 Al (10 at 3.14 to 3.19 and 4 at 3.65 to 3.69 Å), 2 Cu at 3.18 Å and 1 Ca at 3.83 Å", "Cu": "8 Al (2 at 2.51, 4 at 2.64 and 2 at 3.03 Å) and 2 Ca at 3.18 Å", "Al1": "4 Al at 2.68 Å, 4 Cu at 3.03 Å and 4 Ca at 3.19 Å [distorted cuboctahedron]", "Al2": "2 Cu at 2.64 Å, 5 Al at 2.65 to 3.07 Å and 4 Ca (2 at 3.18, 1 at 3.23 and 1 at 3.65 Å)", "Al3": "1 Cu at 2.51 Å, 4 Al (2 at 2.65, 1 at 2.73 and 1 at 2.78 Å) and 4 Ca (2 at 3.14 and 2 at 3.23 Å)"}, "lowest_mixture_of_other_formulas": [{"formula": "CaCu2Al5", "space_group": "Immm", "share_of_atoms": 0.571, "formation_energy_eV_per_atom": -0.323, "structure_is_from": "Alexandria"}, {"formula": "CaAl2", "space_group": "Fd-3m", "share_of_atoms": 0.429, "formation_energy_eV_per_atom": -0.363, "structure_is_from": "the Materials Project"}], "energy_above_that_mixture_meV_per_atom": 65}, "notes_on_the_results": {"notes": ["No moments survive from a start with parallel spins."]}, "run_times": {"relaxation_and_ground_state": ["The learned potential PET-MAD, first guess at the structure, which DFT may not use (14 atoms): 13 s on 4 vCPUs (AMD EPYC).", "r²SCAN single point, 2 runs (14 atoms): 9 s (135 k-points, light settings) and 13 s (40 k-points, spin-polarised) on 4 vCPUs (AMD EPYC).", "r²SCAN single point, 2 runs (14 atoms): 7 s (135 k-points, spin-polarised, light settings) and 10 s (375 k-points) on 16 vCPUs (AMD EPYC).", "r²SCAN relaxation (14 atoms, 135 k-points, 6 steps): 12 s on 16 vCPUs (AMD EPYC).", "r²SCAN single point with band energies (14 atoms, 160 k-points, bands at 166 k-points): 10 s on 16 vCPUs (AMD EPYC).", "Together these used 13 vCPU-minutes."]}}